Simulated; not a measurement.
{"formula": "Cu2AlBSe4", "space_group": "I-4", "property": "point defect", "of": {"defect": "B vacancy"}, "method": {"name": "r²SCAN supercell at one k-point, searched from several starting structures in PBEsol, corrected for its size, and set against HSE06's band edges", "program": "VASP 6.6.1, with our DFT code for the band edges and the permittivity, and pydefect 0.10.1 for the correction"}, "notes": ["At a charge of −1 or above, the vacancy's holes can bond the anions around it in many ways. So further starting structures brought those anions together, or moved one towards the empty site. The most promising new structures, if any, were also relaxed in r²SCAN, and count where it finds them clearly lower. A still lower one isn't ruled out.", "The remaining notes are on the crystal's structure and ground state.", "r²SCAN puts Cu's and Ag's filled d levels too high, so such a compound's gap is typically 0.6 to 1.1 eV too narrow, and can close."], "caution": "Some of these results are doubtful; see the notes after them.", "structure": {"cell": {"a": 5.424, "c": 10.442}, "sites": [["Cu", "2a", 0, 0, 0], ["Cu", "2c", 0, 0.5, 0.25], ["Al", "2b", 0, 0, 0.5], ["B", "2d", 0, 0.5, 0.75], ["Se", "8g", 0.222, 0.2754, 0.8645]], "relaxed_in": "r²SCAN", "starting_structure": "a calculated one from the Open Quantum Materials Database"}, "values": {"host_band_gap_eV": 2.64, "stable_charges": null, "transition_levels": [{"charges": "0/-1", "above_valence_band_eV": null, "below_conduction_band_eV": null}, {"charges": "-1/-2", "above_valence_band_eV": null, "below_conduction_band_eV": null}, {"charges": "-2/-3", "above_valence_band_eV": null, "below_conduction_band_eV": null}], "formation_energy_with_fermi_level_at_valence_band_top_eV": {"0": null, "-1": null, "-2": null, "-3": 4.47}, "formation_energy_with_fermi_level_in_mid_gap_eV": null, "growth_for_these_energies": {"favours_the_defect": "most", "chemical_potentials_from_elements_at_0_K_eV": {"B": -0.37}, "in_equilibrium_with": ["the phases into which the crystal would decompose, in its place", "solid BSe from our own calculations", "solid BSe₂ from the Materials Project"]}, "opposite_growth": {"chemical_potentials_from_elements_at_0_K_eV": {"B": -0.16}, "in_equilibrium_with": ["the phases into which the crystal would decompose, in its place", "solid BSe from our own calculations", "solid B₇Se₃ from our own calculations"], "adds_to_formation_energy_eV": 0.2}, "unpaired_electrons": {"0": 1, "-1": 2, "-2": 1, "-3": 0}}, "ground_state": {"method": "r²SCAN", "program": "our DFT code", "energy_above_hull_meV_per_atom": 35, "magnetic_order": "none"}, "notes_on_the_results": {"notes": ["Charges from +1 to −3 were calculated, in a supercell of 48 atoms whose images lie 10.0 Å apart. There, at one mean-value k-point, away from Γ, VASP relaxed 23 defect structures with PBEsol, and then, with r²SCAN, the best at each charge that the defect held. A relaxation stops, often at its first step in the second functional, once it is predicted to gain under 4 meV more in the first or 8 meV in the second, and that gain is counted. One that runs out of steps may have up to 50 meV left. The size correction (after Kumagai and Oba) uses a static permittivity of 9.5.", "Aligned by the mean electrostatic potential, HSE06's valence-band top lies 0.63 eV below r²SCAN's, and its conduction-band bottom 0.16 eV above r²SCAN's, whose gap is 1.84 eV with the supercell's settings. Unless it is said below, a deep level stays put while those edges move, so its depth changes by that edge's shift.", "At a charge of 0 the hole has a wide orbital made of the band's own states, so that hole's energy is counted from the valence-band top, and moves with it from r²SCAN to HSE06. It isn't clear whether one of its orbitals shifts with a band edge from r²SCAN to HSE06, which leaves its donor level and its acceptor level unsettled.", "At a charge of −3, its 4 nearest Se (at first 2.09 Å away) move about 0.05 Å outwards. At a charge of −2, with one unpaired electron and 58% of the atoms' spin on two Se and five Cu, its 4 nearest Se (at first 2.09 Å away) move about 0.1 Å outwards. At a charge of −1, with two unpaired electrons, its 4 nearest Se (at first 2.09 Å away) move about 0.1 Å outwards. At a charge of 0, with one unpaired electron and 54% of the atoms' spin on two Se and four Cu, its 4 nearest Se (at first 2.09 Å away) move about 0.1 Å outwards.", "These energies put the crystal 35 meV per atom above its competing phases of other formulas, so it is taken as level with them, which narrows the chemical potentials' range or fixes them.", "The following capture's numbers are only for information, and aren't settled, since the energy of one of its two charges isn't. At a charge of −1 the defect can capture an electron from the conduction-band bottom, which frees 1.37 eV. The atoms then move, by 1.2 amu^½ Å in mass-weighted distance, and give 0.08 eV to phonons, so the emission peaks at 1.29 eV. Of that relaxation, 0.04 eV is the correction for the cell's size, mostly for the ions' polarisation beyond it. The motion and its forces are only those within the cell. They relax too little within the cell for the phonons' energy to be told from noise, but by a classical estimate the band is 0.15 eV wide at half its height at 300 K. As it came, that energy is 29 meV, for a Huang–Rhys factor of 2.9, which is only for information. The two states' parabolas cross 5.0 eV up, which is the classical barrier to capture without light. Any error in HSE06's gap passes into these energies. With so little relaxation the barrier can't be told from noise either. In our tests in GaN, this method's emission peaks were 0.15 to 0.9 eV too low.", "This method gives each carrier all of its band edge's move from r²SCAN to HSE06, or none of it, though a carrier may really take a part. Carriers that several atoms near the defect share are given none, which may leave the calculated state too low at a charge of 0, −1 and −2. Carriers in a wide orbital are given all of it, which raises the calculated state by 2.5 eV at a charge of +1, and may be too much. So the energy at a charge of +1, 0, −1 or −2 turns on that, and isn't settled. That leaves the list of stable charges, the formation energy in mid-gap and the levels (0/−1), (−1/−2) and (−2/−3) unsettled.", "These further numbers aren't settled. At a charge of −2 the search for a trapped hole found one that is bound by 1.32 eV, but only 13% of it lies on its leading atom. The distortion that traps the hole costs 0.17 eV, so that its light would peak at 1.15 eV.", "These numbers aren't settled, and are only for information. The charges that came out stable are 0, −1, −2 and −3. With the Fermi level at the valence-band top, the formation energy came out at 2.89 eV at a charge of +1, 1.39 eV at 0, 1.52 eV at −1 and 2.78 eV at −2. Counted from the valence-band top, the runs put the level (0/−1) at 0.13 eV, the level (−1/−2) at 1.26 eV and the level (−2/−3) at 1.69 eV. In mid-gap the formation energy came out at 0.14 eV.", "With the Fermi level less than 1.15 eV below the conduction-band bottom its energy is below zero, so it would form until it had pushed the Fermi level back.", "The size correction reaches 2.2 eV, so the energy at a charge of −3 is less sure. Each charge's spin was chosen at a k-point that splits degenerate levels, and in PBEsol unless another came close there, so a higher one may be the true one. HSE06 often makes so wide a gap too narrow, by a few tenths of an eV or, in the widest, by over 2 eV, so levels may lie further from one edge or both than is given, and one just inside the true gap may be missed. The edges' error also passes into the formation energies of charged states, and of those with a shallow or localised carrier."], "on_the_method": {"known_error": "This sort of defect wasn't checked systematically, but donors' levels deeper than 0.1 eV were 0.4 eV from measured ones on average, and anion vacancies' 0.6 eV; formation energies were 0.5 eV off for Schottky and Frenkel pairs, nearly all in halides, and a like calculation of neutral oxygen vacancies was 0.8 eV off."}}, "run_times": {"this_property": ["Our DFT code, r²SCAN single point (8 atoms, 75 k-points): 7 s on 4 vCPUs (AMD EPYC).", "Our DFT code, HSE06 single point with band energies (8 atoms, 75 k-points, bands at 3 k-points): 53 s on 16 vCPUs (AMD EPYC).", "Our DFT code, r²SCAN single point with band energies (8 atoms, 128 k-points, bands at 4 k-points): 8 s on 4 vCPUs (AMD EPYC).", "Our DFT code, r²SCAN DFPT Γ-point phonons, permittivity and Born charges with their ground state (8 atoms, 5×5×5 k-mesh, further k-points of its own for the field's response): 35 s on 16 vCPUs (AMD EPYC).", "pydefect, finite-size charge corrections, 29 runs: 2 to 3 s each on 4 vCPUs (AMD EPYC), summing to 62 s.", "Its runs, timed or not, include those on the perfect crystal, and any on an element, but not those behind its hull of competing phases."]}}